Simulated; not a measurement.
{"formula": "Zn2InSbO6", "space_group": "R3", "property": "Seebeck coefficient against doping and temperature", "of": {"carriers": "holes"}, "method": {"name": "Boltzmann equation at a constant relaxation time, on HSE06's bands with spin–orbit coupling, as our own script fitted them to its levels and r²SCAN's", "program": "The DFT code and BoltzTraP2 26.3.1", "known_error": "In our only tests with gaps over 1 eV in r²SCAN, on three oxides and TiCoSb, whose gaps reach 2.2 eV, it fell short of all 14 measured coefficients, typically by a third."}, "notes": ["BoltzTraP2 interpolated the bands from 173 k-points that symmetry leaves distinct, and misses further points near the edges by about 2 meV.", "Each mass is that of one parabolic band with as many holes and the same conductivity or Seebeck coefficient.", "The values without an axis are for grains of all orientations side by side.", "While one sign of carrier conducts, the coefficient depends on how the relaxation time changes with energy, and not on its length. The second set of values has scattering in proportion to the density of states, which in doped crystals missed measurements by more, nearly always falling short, and sometimes had the wrong sign.", "Doping only moves the Fermi level in the static crystal's bands, which is crude at 10²¹ per cm³. Phonon drag and polarons are left out, and whether the crystal can be so doped or so heated isn't calculated.", "The remaining notes are on the crystal's structure and ground state.", "The gap of an oxide of Zn, Cd, In or tetravalent Sn in r²SCAN is often half the real one."], "caution": "Some of these results are doubtful; see the notes after them.", "structure": {"cell": {"a": 5.281, "c": 14.074}, "sites": [["Zn", "3a", 0, 0, 0], ["Zn", "3a", 0, 0, 0.4951], ["In", "3a", 0, 0, 0.218], ["Sb", "3a", 0, 0, 0.7113], ["O", "9b", 0.0022, 0.7089, 0.6197], ["O", "9b", 0.0271, 0.339, 0.7808]], "relaxed_in": "r²SCAN", "starting_structure": "a calculated one, made by putting other elements into a structure from the Materials Project or the Crystallography Open Database and relaxing it with the learned potential PET-OMat"}, "values": {"net_doping_per_cm3": [1e+18, 1e+19, 1e+20, 1e+21], "seebeck_coefficient_microvolt_per_K": {"300 K": [789, 590, 393, 200], "600 K": [854, 656, 458, 260], "900 K": [884, 686, 487, 288]}, "seebeck_coefficient_with_scattering_by_density_of_states_microvolt_per_K": {"300 K": [731, 533, 336, 151], "600 K": [811, 613, 415, 220], "900 K": [857, 659, 461, 264]}, "seebeck_coefficient_by_axis_microvolt_per_K": {"a": {"300 K": [787, 588, 390, 198], "600 K": [850, 652, 454, 256], "900 K": [879, 681, 482, 284]}, "c": {"300 K": [797, 598, 401, 210], "600 K": [867, 668, 470, 273], "900 K": [899, 701, 502, 304]}}, "conductivity_over_relaxation_time_1e18_per_ohm_m_s": {"300 K": [0.0071, 0.071, 0.71, 7.0], "600 K": [0.0057, 0.057, 0.56, 5.5], "900 K": [0.0044, 0.044, 0.44, 4.3]}, "conductivity_over_relaxation_time_by_axis_1e18_per_ohm_m_s": {"a": {"300 K": [0.0085, 0.085, 0.85, 8.4], "600 K": [0.0066, 0.066, 0.66, 6.4], "900 K": [0.0051, 0.051, 0.5, 4.9]}, "c": {"300 K": [0.0043, 0.043, 0.43, 4.3], "600 K": [0.0037, 0.037, 0.37, 3.6], "900 K": [0.0031, 0.031, 0.31, 3.0]}}, "fermi_level_below_the_valence_band_top_eV": {"300 K": [-0.17, -0.11, -0.05, 0.02], "600 K": [-0.4, -0.28, -0.16, -0.04], "900 K": [-0.65, -0.47, -0.29, -0.11]}, "conductivity_mass_in_electron_masses": {"300 K": [4.0, 4.0, 4.0, 4.0], "600 K": [5.0, 5.0, 5.0, 5.2], "900 K": [6.4, 6.4, 6.4, 6.6]}, "seebeck_mass_in_electron_masses": {"300 K": [9.8, 9.8, 9.8, 9.6], "600 K": [8.2, 8.2, 8.1, 7.9], "900 K": [6.8, 6.9, 6.8, 6.7]}, "highest_power_factor_over_relaxation_time_1e10_W_per_m_K2_s": {"300 K": 28, "600 K": 37, "900 K": 35}, "doping_at_that_power_factor_per_cm3": {"300 K": 1e+21, "600 K": 1e+21, "900 K": 1e+21}, "seebeck_coefficient_at_that_power_factor_microvolt_per_K": {"300 K": 200, "600 K": 260, "900 K": 288}, "gap_of_these_bands_eV": 3.08}, "ground_state": {"method": "r²SCAN", "program": "dft", "energy_above_hull_meV_per_atom": 13, "magnetic_order": "none"}, "notes_on_the_results": {"notes": ["The bands are r²SCAN's, corrected by a fit to HSE06's own levels at 42 k-points. Near the edges the fit misses a point that is left out of it by about 5 meV, on average.", "The bands have a gap of 3.08 eV, against a gap of 1.92 eV in r²SCAN with spin–orbit coupling.", "Within 0.3 eV of their top, the valence bands have maxima at Γ (one valley, shared by 2 bands), at the zone-boundary point k = (0, 0.5, 1) (3 valleys, 0.08 eV lower), at a point near k = (0.14, 0.4, 0.81) (6 valleys, in one spin–orbit branch, 0.17 eV lower) and at the zone-boundary point k = (0, 0.5, 1) (3 valleys, in one spin–orbit branch, 0.19 eV lower). Here k is in the reciprocal axes of the conventional cell. Valleys with a barrier of under 15 meV between them count as one. Where the coupling parts the spins, a valley that is named for a point may lie beside it.", "The highest power factor is sought among the dopings of 10¹⁷ to 10²¹ per cm³ that give the coefficient the carriers' own sign, and leave the Fermi level within 0.5 eV of the gap. At 300, 600 and 900 K it is still rising at one of those limits."]}, "run_times": {"this_property": ["r²SCAN+SOC single point with band energies, 5 runs (10 atoms, 98 k-points): from 11 s (bands at 26 k-points) to 22 s (bands at 91 k-points) on 16 vCPUs (Intel Xeon), summing to 84 s.", "Gaussian-process model of a hybrid's correction to the bands, 3 runs: 1 to 2 s each on 4 vCPUs (AMD EPYC), summing to 4 s.", "HSE06+SOC single point with band energies, 2 runs (10 atoms, 50 k-points, light settings): 2.9 min (bands at 14 k-points) and 3.9 min (bands at 18 k-points) on 16 vCPUs (Intel Xeon).", "BoltzTraP2, band interpolation and Boltzmann transport (10 atoms, 20 bands, 173 irreducible k-points): 12 s on 4 vCPUs (AMD EPYC).", "BoltzTraP2, band interpolation and search for valleys (10 atoms, 20 bands, 173 irreducible k-points): 4 s on 4 vCPUs (AMD EPYC).", "Together these used 2.2 vCPU-hours."]}}